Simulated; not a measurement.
{"film": "amorphous In–Zn oxide (In:Zn = 1:3)", "defect": "one H in an oxygen vacancy", "series": "Single H atoms in oxygen vacancies in amorphous In–Zn oxide (In:Zn = 1:3), from site to site", "method": "Plane-wave PAW DFT in our DFT code, at the one k-point (¼, ¼, ¼) and at the film's own fixed lattice. r²SCAN found the structures, with the middle of a smooth cutoff at 330 eV in the searches and then at 540 eV. HSE06, DD-PBE0 and HISS are single points at those structures, at 510 eV. DD-PBE0 has 1/ε∞ = 0.252 of exact exchange, by the film's calculated ε∞, and HISS is a double range-separated hybrid. An even number of electrons was relaxed without spin, and then tested for a lower magnetic state in r²SCAN, but in the hybrids only at saddles with a narrow gap. \"HSE06, relaxed\" is no single point, but has each structure converged again in HSE06. At each charge DFT relaxed starting structures about the site, and for a full shell that stayed there a learned potential proposed more. The lowest form at the site was taken, which needn't be the lowest in the cell. Where hops were searched, it then settled, step by step, into any lower minimum that it reaches with its electrons kept, either over less than 0.2 eV or, if that minimum is no hop away, by a way no higher than its lowest hop. Values are for the settled form unless they say otherwise. Only forms with the H on metal were searched, and a hydroxyl beside trapped electrons may lie lower. Further electrons count as the defect's if a metal within 4.2 Å of the H has a good share of them, so their trap may be a new bond beside it. Some starts at −1 moved metals or an O by 1 to 3 Å to make room for one, and how fast such a form arises is unknown. The learned potential followed up only the first round of those starts, and only where that gave a new or lower form. A formation energy has the Fermi level at the conduction edge, counts O from ½O₂ and H from ½H₂ at rest, and has Kumagai and Oba's correction for a charge's images. A level (q/q′) is the Fermi level at which those charges tie. Levels are counted from the same method's conduction edge in the perfect cell, with its atoms at rest, so a negative one is in the gap and a positive one in the band. That edge is at Γ, from a 2×2×2 mesh. Electrons that spread over more than a quarter of the atoms are the band's, and give no value. Atoms' shares and charges, lengths and harmonic wavenumbers are r²SCAN's. A free energy adds the ideal gas and three modes for each atom that comes or goes, and no other change in the film's vibrations or edges. To see whether the glass itself had relaxed, each full shell's form was undone, with any missing O put back in the best of up to 25 holes. A form one hop away wasn't, and may include such a gain. It's the end of one of the lowest few hops, and others may end lower. In, Ga and Zn count as bonded to O within 2.65, 2.35 and 2.5 Å, and to H within 2.45, 2.2 and 2.25. A bond to O is broken or made if it passes that by 0.15 Å on both sides. Coordinates are in Å from the O, the vacant site, the H or the middle of two H.", "film's_making": "The film is modelled by 7 cubic, periodic and stoichiometric cells of 153 atoms, with no surface and no hydrogen of their own. A learned potential cooled each from a melt, at 30 K/ps from 1,900 to 700 K, at no pressure. Most compositions were cooled more slowly, but those like this one then tend to crystallise. 3 more of this film's cells were dropped for beginning to crystallise. r²SCAN relaxed the cells to zero pressure, though a cube keeps a shear stress of about 1 GPa, and aged them: it put a vacancy (neutral, and +2) or a proton at each O, or a hydride beside each metal atom, relaxed, undid that and relaxed again, and kept any form that was over 0.04 eV lower with no O–O or metal–metal bond. A wider search can still find lower ones. A sputtered or ALD film isn't made so, and its structure may differ.", "known_errors": "At 34 sites r²SCAN's search was repeated with twice the effort and another seed. Of their 60 forms, 49 kept their energy within 0.05 eV. Seven came out lower, by up to 0.4 eV (about 30% of r²SCAN's gap), and four higher, by up to 0.75. Forms in five compositions were relaxed again in cells eight times as large, in r²SCAN at the lower cutoff and with no new search. Some bare vacancies then gave their electrons to the band, and fell by 0.4 to 1.5 eV (30% of r²SCAN's gap or more), so the small cell can hold forms that a film wouldn't. They were all three neutral ones whose filled level lay within 0.3 eV of the conduction edge, three of 13 from there to 0.7, and seven of nine at +1 within 0.6, but none of 13 deeper forms. With electrons kept at the defect, 39 levels moved by 0.05 eV (root mean square; 4% of that gap), and 81 formation energies by 0.06, but 20 others, in which more than five atoms move over 0.5 Å, by 0.18 (15%). At the same structures, 16 r²SCAN levels differed in VASP by 0.04 eV, and 40 formation energies by 0.07 (root mean squares; 3 and 5% of the gap). From each method's conduction edge, 29 levels lay on average 0.57 eV higher in r²SCAN than in the RPA with G₀W₀'s edge, and 0.40 higher in HSE06 (19 and 14% of G₀W₀'s gap). DD-PBE0's and HISS's differed from the RPA's by 2 and 5% of it (root mean squares), though their gaps are 17% wider. Those tests were made before starts that rearrange the film were added at −1. With about twice the starts, that form's energy then stayed within 0.05 eV at 11 of 16 sites, fell at two, by up to 0.7 eV (about half of r²SCAN's gap), and rose at three, by up to 0.5. In cells eight times as large, 20 forms with two electrons trapped beside one H were relaxed again too. Five of the nine whose filled level lay over r²SCAN's conduction edge or within 0.3 eV of it gave them to the band, but none of 11 deeper ones. With their electrons kept, their levels moved by 0.05 eV (root mean square; 3% of r²SCAN's gap). ", "lab_check": "We found no measured thermodynamic level or formation energy of this defect in an amorphous film, so those and their trends with composition are unchecked. In crystalline ZnO, r²SCAN makes H on an O site a shallow donor, as is observed. Five of hydrogen's harmonic wavenumbers in crystalline ZnO and In₂O₃ were 5.3% from measured ones in r²SCAN (root mean square, with the stretches' anharmonicity taken out), which just misses our bar of 5%. This defect's two were 8% low and 5% high. HSE06's gap of amorphous InGaZnO₄ is 21% under measured ones, and DD-PBE0's and HISS's are 8 to 9% over.", "cell": {"atoms": "In18 Zn54 O81", "side_Å": 12.35, "film's_density_g/cm³": 6.03}, "site": "cell 1, site 89 (InZn3), an O that was chosen at random, apart from its cell's others", "that_O_in_the_perfect_film": {"its_metals_(and_how_many_O_each_has)": "Zn at 1.93 Å (4 O), Zn at 2.02 Å (4 O), Zn at 2.03 Å (4 O), In at 2.11 Å (5 O)", "Bader_charge_e": -1.28, "electron's_potential_energy_over_the_mean_at_O_eV": -0.46, "atoms_within_3.5_Å_xyz": "O 0.00 0.00 0.00; Zn 0.92 1.59 0.58; Zn 0.86 -1.19 1.38; Zn -1.68 1.02 -0.49; In 0.08 -1.05 -1.82; O -2.50 0.75 1.26; O -2.57 -0.40 -1.51; O 0.70 0.75 -2.90; O 2.18 -1.51 -1.58; O -0.11 -0.81 3.03; Zn -1.96 -0.81 2.33; O 0.20 -2.99 1.06; O 2.33 2.20 -0.54; O -0.67 3.04 1.04; O 1.58 1.68 2.42; O -1.15 -2.85 -1.56; O 2.69 -1.20 1.81"}, "cell's_gap_eV": {"r²SCAN": 0.95, "HSE06": 2.07, "DD-PBE0": 2.78, "HISS": 2.97, "HSE06, relaxed": 2.12}, "calculated_static_permittivity_in_the_correction": 13.3, "charges": [{"charge": "+1", "starting_structures": "28", "hydrogen_is": "H on metal", "hydrogen": [{"nearest_O_Å": 2.662, "its_metals": "Zn at 1.61 Å (3 O), Zn at 1.66 Å (3 O)", "Bader_charge_e": -0.44}], "from_the_chosen_site_Å": 1.41, "film's_change": {"furthest_move": "O by 1.54 Å", "move_over_0.5_Å": "3 O and 4 Zn", "bonds_broken": "3 Zn–O", "bonds_made": "6 Zn–O"}, "atoms_within_3.5_Å_xyz": "H 0.00 0.00 0.00; Zn -1.61 -0.10 0.00; Zn 1.41 -0.33 0.82; Zn 1.42 1.17 -1.79; In -0.02 -2.27 -1.37; O 0.80 -0.58 -2.47; Zn -1.24 2.34 -0.42; O 2.53 0.90 -0.19; O 1.58 -2.19 0.08; O -0.80 2.10 1.61; O -2.12 -1.66 -1.06; O -2.33 -0.57 1.72; O -2.35 1.07 -1.43; O 0.34 2.68 -1.47; O 1.70 0.23 2.64; Zn 0.84 2.05 2.67", "H's_wavenumbers_cm⁻¹": [1878, 719, 519], "formation_energy_eV": {"r²SCAN": 2.87, "HSE06": 2.93, "DD-PBE0": 3.25, "HISS": 3.62, "HSE06, relaxed": 2.97}, "of_which_the_images'_correction_in_r²SCAN_eV": 0.11, "to_add_for_a_free_energy_eV": {"note": "Those two gases can't be in equilibrium together. In H₂, water sets a far lower potential for O, which wasn't calculated."}}, {"charge": "0", "starting_structures": "6, of which 4 gave electrons to the conduction band", "hydrogen_is": "H on metal", "hydrogen": [{"nearest_O_Å": 2.559, "its_metals": "Zn at 1.61 Å (3 O), Zn at 1.66 Å (2 O)", "Bader_charge_e": -0.41}], "trapped_electrons": {"of_the_highest_filled_level": "Zn with 3 O has 16% (and gains 0.30 e), Zn with 2 O has 13% (and gains 0.32 e), In with 5 O has 9% (and gains 0.20 e)", "closest_of_those_metals": "Zn–Zn at 2.58 Å, against 2.90 in the perfect film"}, "from_the_chosen_site_Å": 1.66, "film's_change": {"furthest_move": "Zn by 0.54 Å", "move_over_0.5_Å": "1 Zn and 1 O", "bonds_broken": "1 Zn–O"}, "trapped_electrons'_Kohn–Sham_level_eV": {"r²SCAN": 0.03, "HSE06": -0.58, "DD-PBE0": -1.25, "HISS": -1.16, "HSE06, relaxed": -0.49}, "formation_energy_eV": {"r²SCAN": 4.4, "HSE06": 4.39, "DD-PBE0": 4.41, "HISS": 4.82, "HSE06, relaxed": 4.39}}, {"charge": "−1", "starting_structures": "77, of which 47 gave electrons to the conduction band, 4 went to another place or bonding and 1 trapped their charge elsewhere in the film", "hydrogen_is": "H on metal", "hydrogen": [{"nearest_O_Å": 2.5, "its_metals": "Zn at 1.64 Å (3 O), Zn at 1.68 Å (2 O), Zn at 2.14 Å (4 O)", "Bader_charge_e": -0.45}], "trapped_electrons": {"of_the_highest_filled_level": "Zn with 3 O has 13% (and gains 0.54 e), Zn with 2 O has 9% (and gains 0.37 e), In with 4 O has 7% (and gains 0.41 e)", "closest_of_those_metals": "Zn–Zn at 2.60 Å, against 2.87 in the perfect film"}, "from_the_chosen_site_Å": 1.93, "film's_change": {"furthest_move": "O by 0.99 Å", "move_over_0.5_Å": "1 O and 2 Zn", "bonds_broken": "1 Zn–O", "bonds_made": "1 Zn–O"}, "atoms_within_3.5_Å_xyz": "H 0.00 0.00 0.00; Zn -0.60 -1.08 1.07; Zn -0.84 1.45 -0.13; Zn 1.50 -1.42 -0.55; O 0.36 -1.11 -2.21; O 1.19 -1.70 1.47; O -0.31 2.04 1.74; Zn 2.13 1.58 -0.93; O 0.43 2.57 -1.10; O 2.90 -0.13 -0.34; In -1.70 -0.53 -2.33; O -1.82 -0.47 2.46; O -1.63 -2.61 0.53", "H's_wavenumbers_cm⁻¹": [1627, 1127, 575], "trapped_electrons'_Kohn–Sham_level_eV": {"r²SCAN": -0.21, "HSE06": -0.91, "DD-PBE0": -1.59, "HISS": -1.51, "HSE06, relaxed": -0.9}, "formation_energy_eV": {"r²SCAN": 4.49, "HSE06": 4.18, "DD-PBE0": 3.88, "HISS": 4.24, "HSE06, relaxed": 4.16}, "of_which_the_images'_correction_in_r²SCAN_eV": 0.08, "to_add_for_a_free_energy_eV": {"for its H, against 0.05 bar of H₂": {"100 °C": 0.32}, "note": "Those two gases can't be in equilibrium together. In H₂, water sets a far lower potential for O, which wasn't calculated."}}], "level_(+1/−1)_from_the_conduction_edge_eV": {"r²SCAN": 0.81, "HSE06": 0.62, "DD-PBE0": 0.31, "HISS": 0.31, "HSE06, relaxed": 0.6}, "stable_charge_at_the_conduction_edge,_before_any_hop": {"r²SCAN": "+1", "HSE06": "+1", "DD-PBE0": "+1", "HISS": "+1", "HSE06, relaxed": "+1"}, "those_methods_agree_on_it": true, "formation_energy_of_this_site's_vacancy_with_no_H,_before_any_settling_elsewhere,_by_charge_eV": {"+2": {"r²SCAN": 3.22, "HSE06": 3.6, "DD-PBE0": 4.24, "HISS": 4.9, "HSE06, relaxed": 3.64}, "0": {"r²SCAN": 3.46, "HSE06": 3.32, "DD-PBE0": 3.34, "HISS": 3.9}}, "energy_of_filling_it_from_H₂,_for_each_H,_with_electrons_at_the_conduction_edge_eV": {"from charge 0 to +1": {"r²SCAN": -0.59, "HSE06": -0.38, "DD-PBE0": -0.09, "HISS": -0.28}, "from charge +2 to +1": {"r²SCAN": -0.35, "HSE06": -0.66, "DD-PBE0": -0.98, "HISS": -1.28, "HSE06, relaxed": -0.68}}, "notes": ["At charge 0, in r²SCAN, HSE06 and relaxed HSE06, the highest filled level lies over the conduction edge or within 0.6 eV of it, so in a larger cell the band may take its electrons.", "At charge 0, the program warns of unconfirmed_state in HSE06, DD-PBE0, HISS and relaxed HSE06.", "At charge −1, in r²SCAN, the highest filled level lies over the conduction edge or within 0.3 eV of it, so in a larger cell the band may take its electrons."], "note_on_the_runs": "A run of rough relaxations has up to four, with the time of all and the steps of the longest.", "run_times": ["rough r²SCAN relaxations of a search, in our DFT code, 28 runs (153 atoms): 41 to 692 s each on 8 vCPUs (AMD EPYC).", "relaxations with a learned potential, and not DFT, 2 runs (153 atoms): 5 s each on one shared H100.", "rough r²SCAN relaxations of a search, in our DFT code, 23 runs (153 atoms): 156 to 977 s each on 4 vCPUs (AMD EPYC, Intel Xeon).", "r²SCAN relaxation and single point, in our DFT code, 4 runs (153 atoms): 198 to 1,014 s each on 8 vCPUs (AMD EPYC, Intel Xeon).", "single points in HSE06, DD-PBE0, HISS, with the search for lower states, in our DFT code, 2 runs (153 atoms): 46 s each on one H200.", "HSE06 relaxation and single point, in our DFT code, 2 runs (153 atoms): 18 s each on one H200.", "r²SCAN force constants by finite differences, in our DFT code, 3 runs (153 atoms): 203 to 209 s each on 8 vCPUs (AMD EPYC, Intel Xeon).", "single points in HSE06, DD-PBE0, HISS, with the search for lower states, in our DFT code, 2 runs (153 atoms): 67 to 150 s each on one H100.", "HSE06 relaxation and single point, in our DFT code, 2 runs (153 atoms): 38 to 68 s each on one H100.", "the molecule O₂ in each method, in our DFT code (2 atoms): 72 s on one H200.", "the molecule H₂ in each method, in our DFT code (2 atoms): 55 s on one H200.", "r²SCAN relaxation and single point, in our DFT code (153 atoms): 15 s on one H200.", "single points in r²SCAN, HSE06, DD-PBE0, HISS, with the search for lower states, in our DFT code (153 atoms): 107 s on one H200.", "single points in HSE06, with the search for lower states, in our DFT code (153 atoms): 33 s on one H200."]}